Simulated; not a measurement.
{"formula": "GaSe", "space_group": "R3m", "property": "point defect", "of": {"defect": "As on Se's site", "site": ["Se", "3a", 0, 0, 0.4823]}, "method": {"name": "r²SCAN+rVV10 supercell at one k-point, searched from several starting structures in PBEsol, corrected for its size, and set against HSE06's band edges, with the energies of the states that are stable or nearly so from a larger supercell of 128 atoms", "program": "VASP 6.6.1, with our DFT code for the band edges and the permittivity, and pydefect 0.10.1 for the correction", "known_error": "Twenty-four acceptors' levels were 0.26 eV from measured ones on average, and mostly too deep; formation energies were 0.5 eV off for Schottky and Frenkel pairs, nearly all in halides, and a like calculation of neutral oxygen vacancies was 0.8 eV off; those tests had no larger supercell, with which 21 acceptors' error fell from 0.22 to 0.16 eV."}, "notes": ["Only the nearest neighbours are listed, so longer bonds may be left out. An element's sites are numbered in the order in which the structure lists them.", "The remaining notes are on the crystal's structure and ground state.", "The gap in r²SCAN+rVV10 is typically 20 to 30% too narrow, by our tests."], "structure": {"cell": {"a": 3.755, "c": 24.09}, "sites": [["Ga", "3a", 0, 0, 0], ["Ga", "3a", 0, 0, 0.1009], ["Se", "3a", 0, 0, 0.2853], ["Se", "3a", 0, 0, 0.4823]], "relaxed_in": "r²SCAN+rVV10", "starting_structure": "a calculated one from the Materials Project"}, "values": {"host_band_gap_eV": 1.84, "stable_charges": [0, -1], "transition_levels": [{"charges": "0/-1", "above_valence_band_eV": 0.06, "below_conduction_band_eV": 1.78, "kind": "shallow acceptor"}], "formation_energy_with_fermi_level_at_valence_band_top_eV": {"0": 1.3, "-1": 1.36}, "formation_energy_with_fermi_level_in_mid_gap_eV": 0.44, "growth_for_these_energies": {"favours_the_defect": "most", "chemical_potentials_from_elements_at_0_K_eV": {"As": -0.29, "Se": -0.77}, "in_equilibrium_with": ["solid GaAs from the Materials Project"]}}, "ground_state": {"method": "r²SCAN+rVV10", "program": "our DFT code", "energy_above_hull_meV_per_atom": 0, "magnetic_order": "none"}, "notes_on_the_results": {"notes": ["Charges from +1 to −1 were calculated, in a supercell of 48 atoms whose images lie 11.2 Å apart. There, at one mean-value k-point, away from Γ, VASP relaxed 14 defect structures with PBEsol, and then, with r²SCAN+rVV10, the best at each charge that the defect held. A relaxation stops, often at its first step in the second functional, once it is predicted to gain under 4 meV more in the first or 8 meV in the second, and that gain is counted. One that runs out of steps may have up to 50 meV left. The size correction (after Kumagai and Oba) uses a static permittivity of 6.1 to 10.4 by axis. Each of two sites of Se had its own search through the charges. The numbers here are for the site Se2, on which the defect costs least in r²SCAN+rVV10, to within 0.05 eV, at a charge of −1.", "Aligned by the mean electrostatic potential, HSE06's valence-band top lies 0.18 eV below r²SCAN+rVV10's, and its conduction-band bottom 0.26 eV above r²SCAN+rVV10's, whose gap is 1.40 eV with the supercell's settings. Unless it is said below, a deep level stays put while those edges move, so its depth changes by that edge's shift.", "With r²SCAN+rVV10, VASP also relaxed the states that are stable or nearly so in a larger supercell, of 128 atoms whose images lie 15.0 Å apart, and corrected them likewise. That changed their energies by +0.03 eV at −1. The results include those changes, while the structures and any other state's energy are the first cell's. Counting from the valence-band top, the first cell alone gave (0/−1) shallow, about 0.061 eV from the valence-band top by a hydrogen-like model.", "The level (0/−1) is shallow: no deeper state of its hole was found by a search that began in PBEsol, and a hydrogen-like model with a calculated band mass of 0.34 free-electron masses binds it by roughly 0.061 eV.", "At a charge of −1, it has 3 Ga at 2.42 Å, where Se had 3 Ga at 2.46 Å.", "The levels on the other site are only for information, and are from r²SCAN+rVV10's energies in the first supercell, counted from HSE06's valence-band top. On Se1 it costs 0.01 eV more in mid-gap, and has (0/−1) shallow, about 0.061 eV from the valence-band top by a hydrogen-like model.", "With the Fermi level less than 0.48 eV below the conduction-band bottom its energy is below zero, so it would form until it had pushed the Fermi level back."]}, "run_times": {"this_property": ["Our DFT code, r²SCAN single point, 2 runs (4 atoms): 5 s (100 k-points) and 12 s (400 k-points) on 4 vCPUs.", "Our DFT code, r²SCAN single point with band energies, 4 runs (4 atoms): from 7 s (100 k-points, bands at 25 k-points) to 11 s (100 k-points, bands at 80 k-points) on 4 vCPUs, summing to 36 s.", "Our DFT code, HSE06 single point with band energies (4 atoms, 196 k-points, bands at 2 k-points): 23 s on 16 vCPUs (AMD EPYC).", "Our DFT code, r²SCAN DFPT Γ-point phonons, permittivity and Born charges with their ground state (4 atoms, 256 k-points, 864-point k-mesh for the density and further k-points of its own for the field's response): 31 s on 16 vCPUs (AMD EPYC).", "pydefect, finite-size charge corrections, 13 runs: 2 to 4 s each on 4 vCPUs, summing to 29 s.", "Its runs, timed or not, include those on the perfect crystal, and any on an element, but not those behind its hull of competing phases."]}}